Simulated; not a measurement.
{"formula": "Sr4PdZn", "space_group": "C2/c", "property": "electric field gradients and quadrupole couplings", "method": {"name": "r²SCAN", "program": "our DFT code", "known_error": "In our tests on 74 crystals, none a known magnet or with a U, 83 quadrupole couplings lay typically 10% from the measured ones, but small ones can be far off, and in four salts with nearly degenerate d orbitals Fe's Mössbauer splittings were mostly 1.6 to 3 times too large."}, "notes": ["The gradients are for atoms at rest. Vzz is the tensor's principal value of largest size. A coupling is the size of eQVzz/h, for the isotope's tabulated quadrupole moment Q (Stone, IAEA, INDC(NDS)-0833, 2021). A site's number counts its element's sites in the structure's order.", "The gradient at Pd is what is left of large parts that cancel. In our repeats of gradients over 0.3 × 10²¹ V/m² that passed our other checks, our DFT code's and VASP's sizes differed by over a quarter at 3 of 36 sites of Pd and 12 of 55 of Pt.", "The gradients are those of the magnetic state, whose order, uneven filling of the orbitals or slight distortion can give a site a gradient or an asymmetry that the structure's symmetry forbids. Where it makes a site's atoms differ, the largest is given. An NQR line leaves out the hyperfine field of that order, which would split it.", "The remaining notes are on the crystal's structure and ground state.", "r²SCAN can give a metal moments that are too large, or that the real one lacks, and can choose the wrong order."], "caution": "Some of these results are doubtful; see the notes after them.", "structure": {"cell": {"a": 10.223, "b": 14.755, "c": 7.37, "beta": 126.97}, "sites": [["Sr", "8f", 0.1414, 0.1813, 0.1077], ["Sr", "8f", 0.1888, 0.4406, 0.2418], ["Pd", "4e", 0, 0.6325, 0.25], ["Zn", "4e", 0, 0.0041, 0.25]], "relaxed_in": "r²SCAN", "starting_structure": "a calculated one from the Alexandria database"}, "values": {"sites": {"Sr1": {"Vzz_1e21_V_per_m2": 2.44, "asymmetry": 0.33, "isotope": "87Sr", "quadrupole_coupling_size_MHz": 18.0, "highest_NQR_line_MHz": 2.98}, "Sr2": {"Vzz_1e21_V_per_m2": -5.05, "asymmetry": 0.9, "isotope": "87Sr", "quadrupole_coupling_size_MHz": 37.2, "highest_NQR_line_MHz": 5.78}, "Pd": {"Vzz_1e21_V_per_m2": 3.74, "asymmetry": 0.24, "isotope": "105Pd", "quadrupole_coupling_size_MHz": 59.7, "highest_NQR_line_MHz": 17.7}, "Zn": {"Vzz_1e21_V_per_m2": 1.34, "asymmetry": 0.02, "Vzz_axis": "at 30° to its shortest bond (to Sr)", "isotope": "67Zn", "quadrupole_coupling_size_MHz": 3.97, "highest_NQR_line_MHz": 1.19}}}, "ground_state": {"method": "r²SCAN", "program": "our DFT code", "energy_above_hull_meV_per_atom": 67, "magnetic_order": "ferromagnetic", "kind_of_order_is_decided_in_this_method": false}, "notes_on_the_results": {"notes": ["At Sr1, Sr2 and Pd, a coarser mesh of k-points may change the gradient by up to a quarter, or by 0.04 × 10²¹ V/m² where it is small.", "Where the asymmetry is near 1, Vzz's sign and axis say little.", "The remaining notes are on the crystal's structure and ground state.", "The magnetic order is undecided, since the runs disagree on how the lowest states rank."]}, "run_times": {"this_property": ["Our DFT code, r²SCAN single point with electric field gradients, 2 runs (12 atoms, spin-polarised): 98 s (224 k-points) and 3.0 min (490 k-points) on 16 vCPUs (AMD EPYC)."]}}